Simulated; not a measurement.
{"formula": "GdScO3", "space_group": "Pnma", "property": "relaxed structure and ground state", "method": {"name": "RPBE", "program": "dft", "in_general": "The crystal is relaxed with density functional theory in a plane-wave PAW code, using RPBE, a GGA functional, with spin. DFT starts from a learned potential's guess (PET-MAD or PET-OMat) where that lies near the starting structure, and from the starting structure too where the guess goes far. A few collinear magnetic orders are tried wherever a moment survives, and the relaxation keeps the starting symmetry unless such an order lowers it. All this is at 0 K, for perfectly ordered crystals, without zero-point energy, spin–orbit coupling, a Hubbard U or long-range dispersion forces."}, "structure": {"cell": {"a": 5.815, "b": 8.111, "c": 5.556}, "sites": [["Gd", "4c", 0.0578, 0.25, 0.4813], ["Sc", "4a", 0, 0, 0], ["O", "4c", 0.4476, 0.25, 0.6244], ["O", "8d", 0.1961, 0.5657, 0.6945]], "relaxed_in": "RPBE", "starting_structure": "a measured one from the Crystallography Open Database", "before_relaxation": {"space_group": "Pnma", "cell": {"a": 5.742, "b": 7.926, "c": 5.482}, "sites": [["Gd", "4c", 0.0594, 0.25, 0.4839], ["Sc", "4a", 0, 0, 0], ["O", "4c", 0.4494, 0.25, 0.6201], ["O", "8d", 0.1956, 0.5623, 0.6927]]}}, "values": {"volume_Å3_per_atom": 13.1, "density_g_per_cm3": 6.34, "formation_energy_eV_per_atom": -3.305, "band_gap_eV": 3.25, "least_direct_gap_eV": 3.25, "magnetic_order": "antiferromagnetic", "net_spin_moment_μB_per_formula_unit": 0.0, "largest_atomic_spin_moment_μB": 6.8}, "measured": ["Measured at an unlisted temperature: a = 5.742 Å, b = 7.926 Å and c = 5.482 Å (Zhurnal Neorganicheskoi Khimii 32, 2087, 1987; COD 1539552). The relaxed volume is 5.0% larger. In the measured cell, the relaxed fractional coordinates put every atom within 0.03 Å of its measured place."], "notes_on_the_results": {"notes": ["Relaxed GdScO₃: space group Pnma, 20 atoms in the primitive cell, 13.10 Å³ per atom, 6.34 g/cm³", "Neighbours: Gd has 8 O (6 at 2.28 to 2.61 and 2 at 2.93 Å) [1 more O at 3.43 Å]. Sc has 6 O (2 at 2.11, 2 at 2.14 and 2 at 2.16 Å) [ScO₆ octahedron, angles 87 to 93°]. O1 has 2 Sc at 2.16 Å and 2 Gd at 2.28 and 2.40 Å. O2 has 2 Sc at 2.11 and 2.14 Å and 3 Gd (1 at 2.32, 1 at 2.61 and 1 at 2.93 Å). The shortest Gd–Sc distance is 3.28 Å and Gd–Gd 3.88 Å.", "Formation energy: −3.305 eV per atom, from ferromagnetic hcp Gd (space group P6_3/mmc), hcp Sc (space group P6_3/mmc, ferromagnetic in RPBE, unlike the real metal) and O₂ molecules.", "Magnetism: antiferromagnetic, with no net moment. Spins are opposed in all of the Gd–Gd pairs at 3.88 Å and in all at 4.12 Å. The spins form alternating (110) layers, 2.4 Å apart. The pairs that O bridges at over 140° are Gd–O–Gd at 5.40 Å (154°), all parallel. The moments within atomic spheres, whose radii are about 0.4 of each atom's shortest bond and so grow with it, are Gd ±6.80 μB.", "This is the lowest state found from 14 collinear starts. On the structure relaxed from parallel spins, rougher runs with fewer k-points give the states these energies in meV per Gd, by the share of Gd–Gd pairs that are opposed: this order (all at 3.88 Å, all at 4.12 Å, all at 4.17 Å and none at 5.40 Å), −2.3; all at 3.88 Å, half at 4.12 Å, all at 4.17 Å and half at 5.40 Å, −1.9; all at 3.88 Å, none at 4.12 Å, all at 4.17 Å and all at 5.40 Å, −1.6; half at 3.88 Å, all at 4.12 Å, half at 4.17 Å and half at 5.40 Å, −1.5; parallel, 0. With the full k-points, and relaxed only where that promised a gain, this state lies 2.3 meV per Gd below parallel spins. This order promised next to none, so its structure is the one to which the parallel start relaxed. The list leaves out further states, from −1.4 up.", "Band gap (RPBE): 3.25 eV, direct, at Γ. The conduction bands are as low at the zone-boundary point k = (0.5, 0.5, 0.5), to within 0.01 eV. Here k is in the reciprocal axes of the conventional cell."]}, "run_times": {"this_calculation": ["RPBE single point, 17 runs (spin-polarised): from 11 s (20 atoms, 24 k-points, light settings) to 67 s (20 atoms, 150 k-points) on 4 vCPUs, summing to 7.4 min.", "RPBE single point, 3 runs (spin-polarised): from 13 s (40 atoms, 16 k-points, light settings) to 76 s (20 atoms, 150 k-points) on 16 vCPUs, summing to 1.8 min.", "RPBE relaxation (20 atoms, 36 k-points, spin-polarised, 6 steps): 12 s on 16 vCPUs (Intel Xeon).", "RPBE single point with band energies, 2 runs (20 atoms, 150 k-points, spin-polarised): 46 s (bands at 72 k-points) and 65 s (bands at 15 k-points) on 16 vCPUs (Intel Xeon).", "Together these used 90 vCPU-minutes."]}}